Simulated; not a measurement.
{"material": "Si₀.₃₇₅Ge₀.₆₂₅/Si₀.₅₃₁₂₅Ge₀.₄₆₈₇₅ on Si(001)", "family": "junctions of silicon, germanium and tin", "design": {"substrate": "Si", "face": "001", "first": "Si0.375Ge0.625", "second": "Si0.53125Ge0.46875"}, "junction": "Si₀.₃₇₅Ge₀.₆₂₅/Si₀.₅₃₁₂₅Ge₀.₄₆₈₇₅ on Si(001)", "substrate": "Si", "face": "001", "method": "VASP. Each layer is strained to the substrate's lattice and relaxed in r²SCAN+rVV10. Its band edges are HSE06's, plus the shift that spin–orbit coupling gives the valence edge in r²SCAN. A superlattice of the two, relaxed in r²SCAN, lines them up. An alloy's conduction edge is the centre of its lowest unfolded valley. Its valence edge comes from the centre of its cell's three top levels, split again by the standard three-band formula, with its parents' calculated splitting under this strain and the cell's own strength of spin–orbit coupling.", "check_against_measurements": {"summary": "Against 19 measured junctions on (001), the barrier for holes missed by 0.10 eV on average, which passed narrowly. Most were measured by only one laboratory each, 17 have pure silicon as one side, and only three differ in tin, by up to 10%. The four barriers for electrons all join silicon to alloys with at most 35% germanium, so those in germanium-rich or tin alloys are unchecked, as are junctions of germanium with its tin alloys, the (110) face and the gaps.", "properties": {"barrier for holes": {"bar": "met", "least_change_taken_as_resolved": "0.2 eV"}, "barrier for electrons": {"bar": "missed, with only four measured junctions against the six needed, though those were 0.05 eV off on average", "least_change_taken_as_resolved": "0.2 eV"}}}, "limits": "The atoms are at rest and the interfaces abrupt. Each layer is taken as coherent and uniform, whether or not it could be grown so. This method's gaps are mostly too small, by up to about 0.3 eV in cubic III–V compounds, 0.5 in cubic II–VI ones and 0.9 in ZnO, so it can close a narrow gap that is really open. Against the centre of the top levels in cells of 256 atoms, in r²SCAN without spin–orbit coupling, an alloy's valence edge was mostly within 0.04 eV, but up to 0.12 too low in alloys of very unlike anions, whose highest, partly localised level lay up to 0.18 above it. The small cell also mixes the valleys, so the conduction edge can lie 0.3 eV above the cell's lowest level, and is then uncertain by about 0.1.", "definition": "A barrier is the step in energy that a carrier meets in passing from the first layer into the second, as the mean of the superlattice's two interfaces. For electrons it is the second layer's conduction edge less the first's, and for holes the first layer's valence edge less the second's.", "barriers_eV": {"HSE06": {"electrons": -0.062, "holes": 0.156}, "HSE06 with spin–orbit coupling": {"electrons": -0.062, "holes": 0.169}}, "alignment_as_calculated": "of type II, with electrons in the second layer and holes in the first, whose edges lie 0.63 eV apart, though its smaller barrier is near enough to zero for the method's error to change the type", "first_layer": {"material": "Si0.375Ge0.625", "cell": "one special quasirandom structure of 32 atoms", "unstrained_a_by_Vegards_law_A": 5.568, "mean_strain_in_plane_percent": -2.44, "strain_along_growth_axis_percent": 1.58, "mean_tensile_stress_in_plane_GPa": -4.0, "mean_bond_lengths_A": {"Ge–Ge": 2.414, "Si–Ge": 2.374, "Si–Si": 2.342}, "band_gap_eV": {"HSE06": 0.762, "HSE06 with spin–orbit coupling": 0.693}, "HSE06_valleys_above_conduction_edge_eV": {"Δ": [0.0, 0.0, 0.35], "X": [0.14, 0.14, 0.43], "L": [0.5, 0.47, 0.49, 0.51], "Γ": [1.54]}, "splitting_of_top_two_valence_bands_from_its_parents_under_this_strain_eV": 0.109, "small_cells_own_highest_level_above_the_valence_edge_eV": 0.002, "structure_before_relaxing": {"cell_A": [[7.682, 0.0, 0.0], [0.0, 7.682, 0.0], [0.0, 0.0, 11.398]], "symbols": ["Si", "Ge", "Ge", "Ge", "Ge", "Ge", "Si", "Ge", "Si", "Ge", "Si", "Ge", "Ge", "Ge", "Ge", "Ge", "Si", "Si", "Si", "Ge", "Ge", "Ge", "Ge", "Si", "Si", "Ge", "Ge", "Si", "Ge", "Si", "Ge", "Si"], "positions_A": [[0.0, 0.0, 0.712], [1.92, 0.0, 2.137], [1.92, 1.92, 3.562], [0.0, 1.92, 4.987], [0.0, 0.0, 6.411], [1.92, 0.0, 7.836], [1.92, 1.92, 9.261], [0.0, 1.92, 10.686], [0.0, 3.841, 0.712], [1.92, 3.841, 2.137], [1.92, 5.762, 3.562], [0.0, 5.762, 4.987], [0.0, 3.841, 6.411], [1.92, 3.841, 7.836], [1.92, 5.762, 9.261], [0.0, 5.762, 10.686], [3.841, 0.0, 0.712], [5.762, 0.0, 2.137], [5.762, 1.92, 3.562], [3.841, 1.92, 4.987], [3.841, 0.0, 6.411], [5.762, 0.0, 7.836], [5.762, 1.92, 9.261], [3.841, 1.92, 10.686], [3.841, 3.841, 0.712], [5.762, 3.841, 2.137], [5.762, 5.762, 3.562], [3.841, 5.762, 4.987], [3.841, 3.841, 6.411], [5.762, 3.841, 7.836], [5.762, 5.762, 9.261], [3.841, 5.762, 10.686]]}, "structure_after_relaxing": {"cell_A": [[7.682, 0.0, 0.0], [0.0, 7.682, 0.0], [0.0, 0.0, 11.312]], "symbols": ["Si", "Ge", "Ge", "Ge", "Ge", "Ge", "Si", "Ge", "Si", "Ge", "Si", "Ge", "Ge", "Ge", "Ge", "Ge", "Si", "Si", "Si", "Ge", "Ge", "Ge", "Ge", "Si", "Si", "Ge", "Ge", "Si", "Ge", "Si", "Ge", "Si"], "positions_A": [[-0.025, 0.002, 0.735], [1.931, -0.03, 2.095], [1.924, 1.925, 3.511], [-0.035, 1.922, 4.915], [0.006, 0.003, 6.367], [1.933, 0.028, 7.812], [1.95, 1.917, 9.237], [0.021, 1.92, 10.632], [0.003, 3.841, 0.717], [1.932, 3.872, 2.091], [1.949, 5.756, 3.531], [0.024, 5.759, 4.922], [-0.025, 3.837, 6.387], [1.932, 3.815, 7.813], [1.946, 5.766, 9.243], [-0.013, 5.763, 10.656], [3.866, 0.004, 0.688], [5.75, 0.023, 2.09], [5.756, 1.897, 3.484], [3.874, 1.922, 4.916], [3.835, -0.024, 6.333], [5.75, -0.008, 7.786], [5.731, 1.946, 9.206], [3.822, 1.92, 10.631], [3.839, 3.838, 0.671], [5.751, 3.815, 2.087], [5.733, 5.786, 3.507], [3.82, 5.758, 4.921], [3.866, 3.864, 6.354], [5.75, 3.848, 7.788], [5.735, 5.735, 9.213], [3.853, 5.763, 10.652]]}}, "second_layer": {"material": "Si0.53125Ge0.46875", "cell": "one special quasirandom structure of 32 atoms", "unstrained_a_by_Vegards_law_A": 5.534, "mean_strain_in_plane_percent": -1.84, "strain_along_growth_axis_percent": 1.13, "mean_tensile_stress_in_plane_GPa": -3.0, "mean_bond_lengths_A": {"Ge–Ge": 2.418, "Si–Ge": 2.378, "Si–Si": 2.341}, "band_gap_eV": {"HSE06": 0.856, "HSE06 with spin–orbit coupling": 0.799}, "HSE06_valleys_above_conduction_edge_eV": {"Δ": [0.0, 0.0, 0.25], "X": [0.15, 0.15, 0.34], "L": [0.63, 0.66, 0.66, 0.65], "Γ": [1.91]}, "splitting_of_top_two_valence_bands_from_its_parents_under_this_strain_eV": 0.087, "small_cells_own_highest_level_above_the_valence_edge_eV": 0.004, "structure_before_relaxing": {"cell_A": [[7.682, 0.0, 0.0], [0.0, 7.682, 0.0], [0.0, 0.0, 11.263]], "symbols": ["Ge", "Si", "Si", "Ge", "Ge", "Si", "Ge", "Si", "Ge", "Si", "Si", "Si", "Si", "Si", "Ge", "Ge", "Si", "Ge", "Si", "Si", "Si", "Ge", "Ge", "Ge", "Si", "Ge", "Si", "Ge", "Si", "Ge", "Ge", "Si"], "positions_A": [[0.0, 0.0, 0.704], [1.92, 0.0, 2.112], [1.92, 1.92, 3.52], [0.0, 1.92, 4.928], [0.0, 0.0, 6.336], [1.92, 0.0, 7.743], [1.92, 1.92, 9.151], [0.0, 1.92, 10.559], [0.0, 3.841, 0.704], [1.92, 3.841, 2.112], [1.92, 5.762, 3.52], [0.0, 5.762, 4.928], [0.0, 3.841, 6.336], [1.92, 3.841, 7.743], [1.92, 5.762, 9.151], [0.0, 5.762, 10.559], [3.841, 0.0, 0.704], [5.762, 0.0, 2.112], [5.762, 1.92, 3.52], [3.841, 1.92, 4.928], [3.841, 0.0, 6.336], [5.762, 0.0, 7.743], [5.762, 1.92, 9.151], [3.841, 1.92, 10.559], [3.841, 3.841, 0.704], [5.762, 3.841, 2.112], [5.762, 5.762, 3.52], [3.841, 5.762, 4.928], [3.841, 3.841, 6.336], [5.762, 3.841, 7.743], [5.762, 5.762, 9.151], [3.841, 5.762, 10.559]]}, "structure_after_relaxing": {"cell_A": [[7.682, 0.0, 0.0], [0.0, 7.682, 0.0], [0.0, 0.0, 11.193]], "symbols": ["Ge", "Si", "Si", "Ge", "Ge", "Si", "Ge", "Si", "Ge", "Si", "Si", "Si", "Si", "Si", "Ge", "Ge", "Si", "Ge", "Si", "Si", "Si", "Ge", "Ge", "Ge", "Si", "Ge", "Si", "Ge", "Si", "Ge", "Ge", "Si"], "positions_A": [[0.03, 0.03, 0.72], [1.945, -0.001, 2.129], [1.959, 1.923, 3.477], [0.014, 1.946, 4.864], [0.03, -0.029, 6.275], [1.949, 0.001, 7.67], [1.904, 1.925, 9.06], [0.017, 1.921, 10.491], [0.03, 3.811, 0.72], [1.949, 3.841, 2.124], [1.906, 5.757, 3.478], [0.016, 5.737, 4.865], [0.03, 3.868, 6.274], [1.926, 3.841, 7.649], [1.963, 5.758, 9.059], [0.015, 5.761, 10.49], [3.811, -0.028, 0.722], [5.735, -0.001, 2.13], [5.723, 1.924, 3.528], [3.826, 1.921, 4.897], [3.812, 0.028, 6.275], [5.731, 0.001, 7.671], [5.779, 1.926, 9.118], [3.824, 1.924, 10.543], [3.811, 3.869, 0.721], [5.731, 3.841, 2.124], [5.779, 5.757, 3.529], [3.828, 5.761, 4.898], [3.813, 3.814, 6.275], [5.758, 3.841, 7.647], [5.717, 5.757, 9.118], [3.822, 5.758, 10.54]]}}, "superlattice_before_relaxing": {"cell_A": [[7.682, 0.0, 0.0], [0.0, 7.682, 0.0], [0.0, 0.0, 33.757]], "symbols": ["Si", "Ge", "Ge", "Ge", "Ge", "Ge", "Si", "Ge", "Si", "Ge", "Si", "Ge", "Ge", "Ge", "Ge", "Ge", "Si", "Si", "Si", "Ge", "Ge", "Ge", "Ge", "Si", "Si", "Ge", "Ge", "Si", "Ge", "Si", "Ge", "Si", "Si", "Ge", "Ge", "Ge", "Si", "Ge", "Si", "Ge", "Si", "Si", "Si", "Ge", "Si", "Ge", "Ge", "Si", "Ge", "Si", "Si", "Ge", "Ge", "Si", "Ge", "Si", "Ge", "Si", "Si", "Si", "Si", "Si", "Ge", "Ge", "Si", "Ge", "Si", "Si", "Si", "Ge", "Ge", "Ge", "Si", "Ge", "Si", "Ge", "Si", "Ge", "Ge", "Si", "Ge", "Si", "Si", "Ge", "Ge", "Si", "Si", "Si", "Si", "Ge", "Si", "Si", "Si", "Ge", "Si", "Ge"], "positions_A": [[7.657, 0.002, 0.735], [1.931, 7.652, 2.095], [1.924, 1.925, 3.511], [7.647, 1.922, 4.915], [0.006, 0.003, 6.367], [1.933, 0.028, 7.812], [1.95, 1.917, 9.237], [0.021, 1.92, 10.632], [0.003, 3.841, 0.717], [1.932, 3.872, 2.091], [1.949, 5.756, 3.531], [0.024, 5.759, 4.922], [7.657, 3.837, 6.387], [1.932, 3.815, 7.813], [1.946, 5.766, 9.243], [7.669, 5.763, 10.656], [3.866, 0.004, 0.688], [5.75, 0.023, 2.09], [5.756, 1.897, 3.484], [3.874, 1.922, 4.916], [3.835, 7.658, 6.333], [5.75, 7.674, 7.786], [5.731, 1.946, 9.206], [3.822, 1.92, 10.631], [3.839, 3.838, 0.671], [5.751, 3.815, 2.087], [5.733, 5.786, 3.507], [3.82, 5.758, 4.921], [3.866, 3.864, 6.354], [5.75, 3.848, 7.788], [5.735, 5.735, 9.213], [3.853, 5.763, 10.652], [7.657, 0.002, 12.047], [1.931, 7.652, 13.407], [1.924, 1.925, 14.823], [7.647, 1.922, 16.227], [0.003, 3.841, 12.029], [1.932, 3.872, 13.403], [1.949, 5.756, 14.843], [0.024, 5.759, 16.234], [3.866, 0.004, 12.0], [5.75, 0.023, 13.402], [5.756, 1.897, 14.796], [3.874, 1.922, 16.228], [3.839, 3.838, 11.983], [5.751, 3.815, 13.399], [5.733, 5.786, 14.819], [3.82, 5.758, 16.233], [0.03, 0.03, 17.688], [1.945, 7.681, 19.097], [1.959, 1.923, 20.445], [0.014, 1.946, 21.832], [0.03, 7.653, 23.243], [1.949, 0.001, 24.638], [1.904, 1.925, 26.028], [0.017, 1.921, 27.459], [0.03, 3.811, 17.688], [1.949, 3.841, 19.092], [1.906, 5.757, 20.446], [0.016, 5.737, 21.833], [0.03, 3.868, 23.242], [1.926, 3.841, 24.617], [1.963, 5.758, 26.027], [0.015, 5.761, 27.458], [3.811, 7.654, 17.69], [5.735, 7.681, 19.098], [5.723, 1.924, 20.496], [3.826, 1.921, 21.865], [3.812, 0.028, 23.243], [5.731, 0.001, 24.639], [5.779, 1.926, 26.086], [3.824, 1.924, 27.511], [3.811, 3.869, 17.689], [5.731, 3.841, 19.092], [5.779, 5.757, 20.497], [3.828, 5.761, 21.866], [3.813, 3.814, 23.243], [5.758, 3.841, 24.615], [5.717, 5.757, 26.086], [3.822, 5.758, 27.508], [0.03, 0.03, 28.881], [1.945, 7.681, 30.29], [1.959, 1.923, 31.638], [0.014, 1.946, 33.025], [0.03, 3.811, 28.881], [1.949, 3.841, 30.285], [1.906, 5.757, 31.638], [0.016, 5.737, 33.026], [3.811, 7.654, 28.883], [5.735, 7.681, 30.291], [5.723, 1.924, 31.689], [3.826, 1.921, 33.058], [3.811, 3.869, 28.882], [5.731, 3.841, 30.285], [5.779, 5.757, 31.69], [3.828, 5.761, 33.059]]}, "superlattice_after_relaxing": {"cell_A": [[7.682, 0.0, 0.0], [0.0, 7.682, 0.0], [0.0, 0.0, 33.757]], "symbols": ["Si", "Ge", "Ge", "Ge", "Ge", "Ge", "Si", "Ge", "Si", "Ge", "Si", "Ge", "Ge", "Ge", "Ge", "Ge", "Si", "Si", "Si", "Ge", "Ge", "Ge", "Ge", "Si", "Si", "Ge", "Ge", "Si", "Ge", "Si", "Ge", "Si", "Si", "Ge", "Ge", "Ge", "Si", "Ge", "Si", "Ge", "Si", "Si", "Si", "Ge", "Si", "Ge", "Ge", "Si", "Ge", "Si", "Si", "Ge", "Ge", "Si", "Ge", "Si", "Ge", "Si", "Si", "Si", "Si", "Si", "Ge", "Ge", "Si", "Ge", "Si", "Si", "Si", "Ge", "Ge", "Ge", "Si", "Ge", "Si", "Ge", "Si", "Ge", "Ge", "Si", "Ge", "Si", "Si", "Ge", "Ge", "Si", "Si", "Si", "Si", "Ge", "Si", "Si", "Si", "Ge", "Si", "Ge"], "positions_A": [[7.666, -0.028, 0.694], [1.922, 7.649, 2.087], [1.912, 1.928, 3.496], [7.645, 1.923, 4.913], [0.006, 0.002, 6.365], [1.934, 0.029, 7.812], [1.948, 1.918, 9.242], [0.019, 1.922, 10.643], [0.006, 3.872, 0.663], [1.923, 3.875, 2.069], [1.948, 5.753, 3.521], [0.025, 5.757, 4.917], [7.656, 3.838, 6.386], [1.933, 3.813, 7.812], [1.945, 5.765, 9.248], [7.666, 5.761, 10.669], [3.861, 0.02, 0.701], [5.764, 0.016, 2.07], [5.772, 1.898, 3.46], [3.879, 1.923, 4.89], [3.836, 7.662, 6.323], [5.749, 7.674, 7.786], [5.731, 1.948, 9.208], [3.822, 1.922, 10.634], [3.84, 3.822, 0.671], [5.765, 3.823, 2.063], [5.736, 5.786, 3.498], [3.821, 5.758, 4.911], [3.867, 3.861, 6.343], [5.748, 3.848, 7.786], [5.734, 5.733, 9.215], [3.854, 5.761, 10.656], [7.652, 0.004, 12.062], [1.938, 7.651, 13.406], [1.937, 1.916, 14.834], [7.652, 1.914, 16.223], [0.0, 3.839, 12.053], [1.94, 3.872, 13.421], [1.957, 5.766, 14.853], [0.024, 5.766, 16.229], [3.868, 0.004, 12.0], [5.74, 0.026, 13.419], [5.737, 1.893, 14.827], [3.863, 1.911, 16.292], [3.839, 3.838, 11.99], [5.74, 3.812, 13.422], [5.72, 5.789, 14.837], [3.814, 5.769, 16.274], [0.02, 0.003, 17.691], [1.948, 7.681, 19.081], [1.96, 1.927, 20.425], [0.014, 1.948, 21.816], [0.032, 7.652, 23.232], [1.949, 0.003, 24.634], [1.905, 1.926, 26.027], [0.022, 1.923, 27.463], [0.013, 3.836, 17.678], [1.953, 3.839, 19.058], [1.911, 5.753, 20.426], [0.021, 5.734, 21.821], [0.031, 3.867, 23.232], [1.925, 3.84, 24.611], [1.964, 5.757, 26.025], [0.018, 5.761, 27.462], [3.818, 7.649, 17.676], [5.729, 7.669, 19.099], [5.721, 1.924, 20.481], [3.824, 1.922, 21.852], [3.81, 0.031, 23.236], [5.731, 0.002, 24.635], [5.78, 1.928, 26.088], [3.822, 1.928, 27.517], [3.822, 3.872, 17.652], [5.721, 3.852, 19.086], [5.772, 5.755, 20.504], [3.821, 5.76, 21.865], [3.812, 3.811, 23.237], [5.759, 3.841, 24.61], [5.717, 5.755, 26.087], [3.82, 5.754, 27.515], [0.036, 0.032, 28.884], [1.948, 7.681, 30.299], [1.959, 1.913, 31.661], [0.011, 1.914, 33.054], [0.038, 3.811, 28.891], [1.946, 3.843, 30.316], [1.903, 5.77, 31.666], [0.001, 5.77, 33.051], [3.81, 7.654, 28.886], [5.737, 7.686, 30.288], [5.728, 1.918, 31.699], [3.834, 1.914, 33.073], [3.807, 3.869, 28.902], [5.739, 3.838, 30.295], [5.786, 5.765, 31.682], [3.847, 5.769, 33.059]]}, "run_times": ["r²SCAN+rVV10 relaxation of a strained layer in VASP, 2 runs (32 atoms): 1,197 to 1,713 s each on 16 vCPUs (AMD EPYC).", "r²SCAN and HSE06 levels of a strained layer in VASP, 2 runs (32 atoms): 1,871 to 2,712 s each on 16 vCPUs (AMD EPYC).", "r²SCAN levels of a strained layer, without and with spin–orbit coupling, in VASP, 2 runs (32 atoms): 416 to 920 s each on 16 vCPUs (AMD EPYC).", "r²SCAN relaxation of the superlattice in VASP (96 atoms): 746 s on 60 vCPUs (AMD EPYC)."]}